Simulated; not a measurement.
{"formula": "Na2SrPbCl6", "space_group": "R3", "property": "effective masses", "method": {"name": "r²SCAN+rVV10 without spin–orbit coupling or phonons, as the bare bands' conductivity masses, averaged over each edge's carriers at 300 K", "program": "The DFT code and BoltzTraP2 26.3.1"}, "notes": ["A carrier's mass is the harmonic mean over directions.", "The distance to the next band is the least at one k-point, among the states within 0.1 eV of the edge.", "Spin–orbit coupling on its heavy atoms can change the masses markedly.", "Coordinates of k are in the reciprocal axes of the conventional cell.", "The remaining notes are on the crystal's structure and ground state.", "Without spin–orbit coupling, the gap in r²SCAN+rVV10 of a halide of Tl or Pb is typically about 10% too narrow.", "With spin–orbit coupling a gap in r²SCAN+rVV10 is usually too narrow, so it needn't be nearer the real one than the gap without."], "caution": "Some of these results are doubtful; see the notes after them.", "values": {"electron_mass_mₑ": 1.3, "electron_masses_by_direction_mₑ": {"in the ab plane": 1.3, "along c": 1.4}, "electron_density_of_states_mass_mₑ": 1.3, "effective_density_of_conduction_states_at_300_K_per_cm3": 3.5e+19, "conduction_bottom_at": "zone-boundary point k = (0, 0, 1.5)", "distance_to_the_next_conduction_band_eV": 0.7, "hole_mass_mₑ": 6.8, "hole_masses_by_direction_mₑ": {"in the ab plane": 5.2, "along c": 17}, "hole_density_of_states_mass_mₑ": 15, "effective_density_of_valence_states_at_300_K_per_cm3": 1.4e+21, "valence_top_at": "zone-boundary point k = (0, 0, 1.5)", "distance_to_the_next_valence_band_eV": 0.65}, "structure": {"cell": {"a": 7.16, "c": 18.782}, "sites": [["Na", "3a", 0, 0, 0], ["Na", "3a", 0, 0, 0.4998], ["Sr", "3a", 0, 0, 0.2036], ["Pb", "3a", 0, 0, 0.7036], ["Cl", "9b", 0.0208, 0.7122, 0.5989], ["Cl", "9b", 0.0259, 0.3113, 0.0979]], "relaxed_in": "r²SCAN+rVV10", "starting_structure": "a calculated one from the Alexandria database"}, "ground_state": {"method": "r²SCAN+rVV10", "program": "dft", "energy_above_hull_meV_per_atom": 50, "magnetic_order": "none"}, "notes_on_the_results": {"on_the_method": {"known_error": "We have no test on bands as narrow as its holes', whose masses depend strongly on the functional, and whose real carriers often hop as small polarons."}}, "run_times": {"this_property": ["r²SCAN+rVV10 single point with band energies, 3 runs (10 atoms, 50 k-points): from 11 s (bands at 1 k-point) to 38 s (bands at 40 k-points) on 4 vCPUs (Intel Xeon), summing to 77 s.", "r²SCAN+rVV10 single point with band energies, 3 runs (10 atoms, 50 k-points): from 17 s (bands at 278 k-points) to 27 s (bands at 320 k-points) on 16 vCPUs (Intel Xeon), summing to 66 s.", "BoltzTraP2, band interpolation and Boltzmann transport (10 atoms, 2 bands, 328 irreducible k-points): 4 s on 4 vCPUs (Intel Xeon).", "Together these used 23 vCPU-minutes."]}}